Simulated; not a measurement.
{"formula": "Ti3Pd4Sb4", "space_group": "I-42m", "property": "Seebeck coefficient against doping and temperature", "of": {"carriers": "electrons"}, "method": {"name": "Boltzmann equation at a constant relaxation time, on r²SCAN's bands with spin–orbit coupling", "program": "The DFT code and BoltzTraP2 26.3.1", "known_error": "In our tests on 18 doped crystals with gaps under 1 eV in r²SCAN, it missed 76 measured coefficients by 24 μV/K in the median, and nine in ten by under 100."}, "notes": ["BoltzTraP2 interpolated the bands from 156 k-points that symmetry leaves distinct, and misses further points near the edges by about 1 meV.", "Each mass is that of one parabolic band with as many electrons and the same conductivity or Seebeck coefficient. Those are of the electrons alone, and count the undoped crystal's own among them.", "The values without an axis are for grains of all orientations side by side.", "While one sign of carrier conducts, the coefficient depends on how the relaxation time changes with energy, and not on its length. The second set of values has scattering in proportion to the density of states, which in doped crystals missed measurements by more, nearly always falling short, and sometimes had the wrong sign.", "Doping only moves the Fermi level in the static crystal's bands, which is crude at 10²¹ per cm³. Phonon drag and polarons are left out, and whether the crystal can be so doped or so heated isn't calculated."], "caution": "Some of these results are doubtful; see the notes after them.", "structure": {"cell": {"a": 6.179, "c": 12.173}, "sites": [["Ti", "2a", 0, 0, 0], ["Ti", "4d", 0, 0.5, 0.25], ["Pd", "8i", 0.2358, 0.2358, 0.1293], ["Sb", "4c", 0, 0.5, 0], ["Sb", "4e", 0, 0, 0.2635]], "relaxed_in": "r²SCAN", "starting_structure": "a calculated one from the Open Quantum Materials Database"}, "values": {"net_doping_per_cm3": [1e+18, 1e+19, 1e+20, 1e+21], "seebeck_coefficient_microvolt_per_K": {"300 K": [-623, -426, -239, -96], "600 K": [-519, -534, -342, -164], "900 K": [64, -188, -386, -208]}, "seebeck_coefficient_with_scattering_by_density_of_states_microvolt_per_K": {"300 K": [-539, -342, -162, -41], "600 K": [-476, -448, -256, -88], "900 K": [51, -163, -306, -132]}, "seebeck_coefficient_by_axis_microvolt_per_K": {"a": {"300 K": [-638, -440, -254, -110], "600 K": [-462, -553, -361, -180], "900 K": [111, -146, -400, -222]}, "c": {"300 K": [-608, -411, -224, -77], "600 K": [-608, -510, -315, -137], "900 K": [-54, -274, -362, -181]}}, "conductivity_over_relaxation_time_1e18_per_ohm_m_s": {"300 K": [0.016, 0.16, 1.7, 16], "600 K": [0.019, 0.15, 1.5, 14], "900 K": [0.24, 0.25, 1.2, 11]}, "conductivity_over_relaxation_time_by_axis_1e18_per_ohm_m_s": {"a": {"300 K": [0.012, 0.12, 1.3, 14], "600 K": [0.018, 0.13, 1.3, 13], "900 K": [0.25, 0.26, 1.1, 11]}, "c": {"300 K": [0.025, 0.25, 2.4, 20], "600 K": [0.022, 0.19, 1.9, 15], "900 K": [0.2, 0.25, 1.3, 11]}}, "undoped_seebeck_coefficient_microvolt_per_K": {"600 K": 131, "900 K": 94}, "undoped_seebeck_coefficient_with_scattering_by_density_of_states_microvolt_per_K": {"600 K": 68, "900 K": 78}, "undoped_seebeck_coefficient_by_axis_microvolt_per_K": {"a": {"600 K": 256, "900 K": 140}, "c": {"600 K": -199, "900 K": -23}}, "undoped_conductivity_over_relaxation_time_1e18_per_ohm_m_s": {"600 K": 0.013, "900 K": 0.24}, "undoped_conductivity_over_relaxation_time_by_axis_1e18_per_ohm_m_s": {"a": {"600 K": 0.014, "900 K": 0.26}, "c": {"600 K": 0.011, "900 K": 0.2}}, "undoped_carriers_of_each_sign_per_cm3": {"600 K": 3.6e+17, "900 K": 8.3e+18}, "fermi_level_above_the_conduction_band_bottom_eV": {"300 K": [-0.12, -0.06, 0.01, 0.12], "600 K": [-0.29, -0.18, -0.06, 0.09], "900 K": [-0.35, -0.31, -0.16, 0.04]}, "conductivity_mass_in_electron_masses": {"300 K": [1.7, 1.7, 1.7, 1.8], "600 K": [1.9, 1.9, 1.9, 2.0], "900 K": [2.4, 2.4, 2.4, 2.6]}, "seebeck_mass_in_electron_masses": {"300 K": [2.7, 2.7, 2.9, 3.4], "600 K": [3.3, 3.3, 3.3, 3.5], "900 K": [3.4, 3.4, 3.4, 3.4]}, "highest_power_factor_over_relaxation_time_1e10_W_per_m_K2_s": {"300 K": 15, "600 K": 37, "900 K": 47}, "doping_at_that_power_factor_per_cm3": {"300 K": 9e+20, "600 K": 1e+21, "900 K": 1e+21}, "seebeck_coefficient_at_that_power_factor_microvolt_per_K": {"300 K": -103, "600 K": -164, "900 K": -208}, "gap_of_these_bands_eV": 0.72}, "ground_state": {"method": "r²SCAN", "program": "dft", "energy_above_hull_meV_per_atom": 0, "magnetic_order": "none"}, "notes_on_the_results": {"notes": ["The undoped crystal's own electrons and holes change the coefficient by 10 μV/K or more up to 10¹⁸ per cm³ at 600 K and up to 10²⁰ at 900 K, and the second set's often at heavier doping and lower temperature too. Those values, of which some even have their sign reversed, hang on the gap, and on giving electrons and holes the same relaxation time.", "The bands have a gap of 0.72 eV, against a gap of 0.75 eV without spin–orbit coupling.", "Within 0.3 eV of their bottom, the conduction bands have minima at the zone-boundary point k = (0, 0, 1) (one valley), at the zone-boundary point k = (0, 0, 1) (one valley, 0.03 eV higher), at the zone-boundary point k = (0, 0, 1) (one valley, 0.06 eV higher), at the zone-boundary point k = (0, 0, 1) (one valley, 0.17 eV higher) and further off at other points. Here k is in the reciprocal axes of the conventional cell. Valleys with a barrier of under 15 meV between them count as one.", "The undoped values hang on the gap, and the coefficient above all on the assumption that electrons and holes have the same relaxation time. At 300 K the gap is too wide for the sums to give them.", "The highest power factor is sought among the dopings of 10¹⁷ to 10²¹ per cm³ that give the coefficient the carriers' own sign, and leave the Fermi level within 0.5 eV of the gap. At 600 and 900 K it is still rising at one of those limits.", "The remaining notes are on the crystal's structure and ground state.", "Without spin–orbit coupling, a narrow gap in r²SCAN of a compound of Sb, Te, Hg or Tl can be too wide as well as too narrow."]}, "run_times": {"this_property": ["r²SCAN+SOC single point with band energies, 3 runs (11 atoms, 75 k-points): from 37 s (bands at 27 k-points) to 2.0 min (bands at 124 k-points) on 16 vCPUs (Intel Xeon), summing to 3.5 min.", "BoltzTraP2, band interpolation and Boltzmann transport (11 atoms, 36 bands, 156 irreducible k-points): 6 s on 4 vCPUs (AMD EPYC).", "BoltzTraP2, band interpolation and search for valleys (11 atoms, 36 bands, 156 irreducible k-points): 2 s on 4 vCPUs (AMD EPYC).", "Together these used 57 vCPU-minutes."]}}